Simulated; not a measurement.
{"formula": "ZnGa2S4", "space_group": "P-42m", "property": "point defect", "of": {"defect": "interstitial H"}, "method": {"name": "r²SCAN supercell at one k-point, searched from several starting structures in PBEsol, corrected for its size, and set against HSE06's band edges", "program": "VASP 6.6.1, with our DFT code for the band edges and the permittivity, and pydefect 0.10.1 for the correction", "known_error": "Hydrogen's levels were 0.07 eV from measured ones on average in eight semiconductors, though in wide gaps it came out deep where a shallow state is also seen; formation energies were 0.5 eV off for Schottky and Frenkel pairs, nearly all in halides, and a like calculation of neutral oxygen vacancies was 0.8 eV off."}, "notes": ["Charges from +1 to −1 were calculated, in a supercell of 56 atoms whose images lie 10.8 Å apart. There, at one mean-value k-point, away from Γ, VASP relaxed ten defect structures with PBEsol, and then, with r²SCAN, the best at each charge that the defect held. A relaxation stops, often at its first step in the second functional, once it is predicted to gain under 4 meV more in the first or 8 meV in the second, and that gain is counted. One that runs out of steps may have up to 50 meV left. The size correction (after Kumagai and Oba) uses a static permittivity of 8.5 to 9.1 by axis.", "Only its likeliest places were calculated, so a lower one may have been missed. Only the nearest neighbours are listed, so longer bonds may be left out. HSE06 often makes so wide a gap too narrow, by a few tenths of an eV or, in the widest, by over 2 eV, so levels may lie further from one edge or both than is given, and one just inside the true gap may be missed. The edges' error also passes into the formation energies of charged states, and of those with a shallow or localised carrier.", "The remaining notes are on the crystal's structure and ground state.", "A real form can lie above another if it is made at high pressure or temperature. DFT can also misrank two forms, as r²SCAN puts rutile above anatase, and hcp Co above bcc.", "The gap in r²SCAN is typically 20 to 30% too narrow, by our tests."], "caution": "Some of these results are doubtful; see the notes after them.", "structure": {"cell": {"a": 5.191, "c": 5.387}, "sites": [["Zn", "1a", 0, 0, 0], ["Ga", "2f", 0.5, 0, 0.5], ["S", "4n", 0.2621, 0.2621, 0.2453]], "relaxed_in": "r²SCAN", "starting_structure": "a calculated one from the Materials Project"}, "values": {"host_band_gap_eV": 3.17, "stable_charges": [1, -1], "transition_levels": [{"charges": "+1/-1", "above_valence_band_eV": 2.45, "below_conduction_band_eV": 0.73}], "formation_energy_with_fermi_level_at_valence_band_top_eV": {"+1": -0.4, "-1": 4.5}, "formation_energy_with_fermi_level_in_mid_gap_eV": 1.19, "growth_for_these_energies": {"favours_the_defect": "most", "chemical_potentials_from_elements_at_0_K_eV": {"H": -0.71}, "in_equilibrium_with": ["H₂ gas at 1000 K and 1 bar"]}}, "ground_state": {"method": "r²SCAN", "program": "our DFT code", "energy_above_hull_meV_per_atom": 9, "magnetic_order": "none"}, "notes_on_the_results": {"notes": ["Aligned by the mean electrostatic potential, HSE06's valence-band top lies 0.42 eV below r²SCAN's, and its conduction-band bottom 0.21 eV above r²SCAN's, whose gap is 2.55 eV with the supercell's settings. Unless it is said below, a deep level stays put while those edges move, so its depth changes by that edge's shift.", "The level (+1/−1) takes more than one electron at once (negative U), and there the charge 0 lies 0.54 eV higher with its electron self-trapped (and its self-interaction taken out).", "At a charge of +1, it has 1 S at 1.39 Å. At a charge of −1, it has 2 Ga at 1.72 to 1.81 Å.", "These further numbers aren't settled. The distortion that traps the electron costs 0.69 eV, so that its light would peak at 2.30 eV.", "With the Fermi level at the valence-band top, the formation energy is 2.59 eV at a charge of 0. By these runs that charge is never stable.", "H₂ is taken as no richer than at 1000 K and 1 bar, and all else is at 0 K. Steam and hydrogen's other gaseous compounds are counted only as solids at 0 K, so in a crystal that hydrogen reduces easily the true formation energy is higher. With the Fermi level less than 0.40 eV above the valence-band top its energy is below zero, so it would form until it had pushed the Fermi level back.", "The remaining notes are on the crystal's structure and ground state.", "The crystal lies 9 meV per atom above another structure of this formula, one from the Materials Project in space group I-4."]}, "run_times": {"this_property": ["Our DFT code, r²SCAN single point (7 atoms, 54 k-points): 8 s on 4 vCPUs (Intel Xeon).", "Our DFT code, HSE06 single point with band energies, 2 runs (7 atoms, 54 k-points): 19 s (bands at 1 k-point) and 43 s (bands at 4 k-points) on 16 vCPUs (Intel Xeon).", "Our DFT code, r²SCAN single point with band energies (7 atoms, 128 k-points, bands at 4 k-points): 9 s on 4 vCPUs (Intel Xeon).", "Our DFT code, r²SCAN DFPT Γ-point phonons, permittivity and Born charges with their ground state (7 atoms, 96 k-points, further k-points of its own for the field's response): 44 s on 4 vCPUs (AMD EPYC 9R45).", "pydefect, finite-size charge corrections, 17 runs: 2 to 3 s each on 4 vCPUs, summing to 37 s.", "Its runs, timed or not, include those on the perfect crystal, and any on an element, but not those behind its hull of competing phases."]}}